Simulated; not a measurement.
{"formula": "SnGe7Te8", "space_group": "R3m", "property": "point defect", "of": {"defect": "Te vacancy", "site": ["Te", "3a", 0, 0, 0.7614]}, "method": {"name": "HSE06 supercell at one k-point, with the atoms held where r²SCAN+rVV10 left them after a search in PBEsol, and corrected for its size", "program": "VASP 6.6.1, with our DFT code for the band gap and the permittivities, and pydefect 0.10.1 for the correction", "known_error": "Seven anion vacancies' levels were 0.5 eV from measured ones on average."}, "notes": ["The remaining notes are on the crystal's structure and ground state.", "The ground state's two gaps alone don't show whether spin–orbit coupling has inverted the bands."], "caution": "Some of these results are doubtful; see the notes after them.", "structure": {"cell": {"a": 8.415, "c": 21.837}, "sites": [["Sn", "3a", 0, 0, 0], ["Ge", "3a", 0, 0, 0.4979], ["Ge", "9b", 0.1672, 0.8328, 0.3267], ["Ge", "9b", 0.1662, 0.8338, 0.8279], ["Te", "3a", 0, 0, 0.2611], ["Te", "3a", 0, 0, 0.7614], ["Te", "9b", 0.1619, 0.8381, 0.5923], ["Te", "9b", 0.1685, 0.8315, 0.0964]], "relaxed_in": "r²SCAN+rVV10", "starting_structure": "an ordered model of a disordered alloy, made by putting other elements into a structure from the Materials Project or the Crystallography Open Database and relaxing it with the learned potential PET-OMat"}, "values": {"host_band_gap_eV": 0.56, "stable_charges": [0], "further_charges_may_be_stable": true, "transition_levels": []}, "ground_state": {"method": "r²SCAN+rVV10", "program": "our DFT code", "energy_above_hull_meV_per_atom": 30, "magnetic_order": "none"}, "notes_on_the_results": {"notes": ["Charges from +2 to 0 were calculated, in a supercell of 64 atoms whose images lie 12.1 Å apart. There, at one mean-value k-point, away from Γ, VASP relaxed nine defect structures with PBEsol, and then, with r²SCAN+rVV10, the best at each charge that the defect held. A relaxation stops, often at its first step in the second functional, once it is predicted to gain under 4 meV more in the first or 8 meV in the second, and that gain is counted. One that runs out of steps may have up to 50 meV left. The size correction (after Kumagai and Oba) uses a static permittivity of 34 to 93 by axis, from our DFT code's perturbation theory with r²SCAN. That functional gives this crystal a direct gap of only 0.38 eV, so the permittivity is a rough one, from a coarse k-mesh that avoids the points of high symmetry. Of three sites it is on the one that is lowest at a charge of +2, by 0.02 and 0.05 eV in PBEsol. Its other charges were started only there, and on another site its levels may differ. Of the four sites that Te has, only three were calculated.", "VASP then ran HSE06 on three of the defect's structures and on the perfect cell, with the atoms held. Those are the states that were stable in r²SCAN or might become so, and the hybrid hasn't tested any other charge. The valence-band top is the perfect cell's highest level, moved by r²SCAN's step from its k-point to the true top, and the gap of 0.6 eV is HSE06's by our DFT code. These values leave out spin–orbit coupling, which narrows the ground state's gap by 0.02 eV.", "The defect seems to be neutral at every Fermi level, with no level found in the gap. No positive state was found to be stable in the gap (though the crossing (+2/0) lies only 0.10 eV inside the valence band). No negative state was found to be stable in the gap.", "Counting from the valence-band top, the study from r²SCAN+rVV10's energies, in the same gap, has no level in the gap.", "At a charge of 0, its 6 nearest Ge (at first 2.82 to 3.28 Å away) move by up to 0.4 Å outwards and 0.6 Å inwards.", "No run was made at a negative charge, since the search stops where PBEsol shows no level of the defect's own for more electrons, so such a state isn't ruled out.", "The study in r²SCAN has these doubts, which the hybrid hasn't tested. A separate search, for the crystal's doping limits, found this defect lower, with a formation energy at the valence-band top of 1.39 eV at a charge of −2 and 1.72 eV at −3, though perhaps on another site. So a stable charge or a level may be missing or wrong here.", "The remaining notes are on the crystal's structure and ground state.", "In r²SCAN+rVV10, a gap as narrow as this crystal's is often half the real one, or less."]}, "run_times": {"this_property": ["Our DFT code, r²SCAN single point, 2 runs (16 atoms): 9 s (3×3×3 k-mesh) and 27 s (108 k-points) on 4 vCPUs (Intel Xeon 6975P-C).", "Our DFT code, r²SCAN single point with band energies, 4 runs (16 atoms): from 13 s (4×4×4 k-mesh, bands at 3 k-points) to 1.9 min (4×4×4 k-mesh, bands at 50 k-points) on 4 vCPUs, summing to 3.2 min.", "Our DFT code, HSE06 single point with band energies (16 atoms, 50 k-points, bands at 3 k-points): 4.4 min on 16 vCPUs (AMD EPYC).", "Our DFT code, r²SCAN DFPT permittivity and Born charges with their ground state (16 atoms, 25 k-points): 4.3 min on 16 vCPUs (AMD EPYC).", "Our DFT code, r²SCAN DFPT Γ-point phonons with their ground state (16 atoms, 25 k-points): 29 min on 16 vCPUs (AMD EPYC).", "pydefect, finite-size charge corrections, 10 runs: 2 to 3 s each on 4 vCPUs (AMD EPYC), summing to 22 s.", "Its runs, timed or not, include those on the perfect crystal, and the semilocal search for the defect's structures."]}}